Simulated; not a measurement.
{"formula": "LaNiCuGaSn", "space_group": "P4/nmm", "property": "orbital make-up of the electronic states", "method": {"name": "r²SCAN, with Löwdin's projections of the states", "program": "our DFT code", "known_error": "In our tests on 61 crystals, our DFT code and VASP agreed within 0.05 eV on a centre and 1 point on a share nine times in ten, but another choice of orbitals often changes a share by 10 to 60% of itself, and typically moves a centre by 0.1 eV, or by 0.3 for an early metal's d and 0.7 for a metal's p."}, "notes": ["Our DFT code projects the states on free atoms' orbitals, made orthogonal by Löwdin's method, and our own script averages over energy, so counts and shares are approximate.", "A shell's centre is the mean energy of the middle 80% of its filled states, over all its element's atoms, and its marks are the means around their 10% and 90% points. Its count includes its share of the bonds, so a formally empty shell has one too.", "Energies are from the Fermi level, and states are counted down to −12 eV, or −17 for La 5d, Ga 4s, Ga 4p, Sn 5s and Sn 5p. A shell may have gaps between its marks, so its centre is a mean and needn't be a level. Weight in a distant band can pull a mark far out, and the centre too.", "Densities of states are of both spins, and are converged to about 5%, except beside narrow peaks and in dips. Those at the Fermi level are averaged over about 0.1 eV, so beside a steep edge they take in its tail.", "The rest of the states lies in shells that aren't named, such as most elements' outer s, or in no orbital, as between the atoms. Most metals' empty p shells aren't projected on, so their neighbours' counts and shares take in part of that weight.", "The d shell of La is wide enough to take in part of the neighbours' states, so its weight in the filled states and at the Fermi level can be too high.", "The f shell of La is empty in the free atom, so its count is mixed in from other states, and its weight in the filled states and at the Fermi level depends much on the projection.", "These states are calculated without spin–orbit coupling, which would split Sn 5p."], "values": {"filled_shells": {"La 5d": {"electrons_per_atom": 2.2, "centre_eV": -2.42, "lower_mark_eV": -6.9, "upper_mark_eV": -0.3}, "La 4f": {"electrons_per_atom": 0.2, "centre_eV": -1.68, "lower_mark_eV": -4.5, "upper_mark_eV": -0.2}, "Ni 3d": {"electrons_per_atom": 8.9, "centre_eV": -1.86, "lower_mark_eV": -2.9, "upper_mark_eV": -1.0}, "Cu 3d": {"electrons_per_atom": 9.7, "centre_eV": -3.15, "lower_mark_eV": -3.8, "upper_mark_eV": -2.4}, "Ga 4s": {"electrons_per_atom": 1.3, "centre_eV": -6.41, "lower_mark_eV": -7.9, "upper_mark_eV": -2.1}, "Ga 4p": {"electrons_per_atom": 2.5, "centre_eV": -2.25, "lower_mark_eV": -4.8, "upper_mark_eV": -0.3}, "Sn 5s": {"electrons_per_atom": 1.4, "centre_eV": -7.83, "lower_mark_eV": -10.3, "upper_mark_eV": -3.3}, "Sn 5p": {"electrons_per_atom": 2.8, "centre_eV": -3.32, "lower_mark_eV": -7.4, "upper_mark_eV": -0.8}}, "states_at_the_fermi_level_per_eV_per_atom": 0.59, "mean_states_per_eV_per_atom_in_ranges_from_the_fermi_level": {"−1.5 to 0 eV": 0.7, "−0.3 to 0 eV": 0.59, "0 to 0.3 eV": 0.54, "0 to 1.5 eV": 0.4}, "shares_at_the_fermi_level_percent": {"La 5d": 28, "Ga 4p": 24, "Ni 3d": 20, "Sn 5p": 10, "Cu 3d": 4, "La 4f": 3, "Ga 4s": 2, "Sn 5s": 1, "the rest": 7}, "states_at_the_fermi_level_per_eV_per_atom_of_its_element": {"La 5d": 0.84, "La 4f": 0.1, "Ni 3d": 0.6, "Cu 3d": 0.12, "Ga 4s": 0.046, "Ga 4p": 0.71, "Sn 5s": 0.041, "Sn 5p": 0.3}}, "structure": {"origin_choice": 2, "cell": {"a": 4.383, "c": 10.025}, "sites": [["La", "2c", 0.25, 0.25, 0.2353], ["Ni", "2c", 0.25, 0.25, 0.639], ["Cu", "2a", 0.75, 0.25, 0], ["Ga", "2c", 0.25, 0.25, 0.8776], ["Sn", "2b", 0.75, 0.25, 0.5]], "relaxed_in": "r²SCAN", "starting_structure": "a calculated one from the Open Quantum Materials Database"}, "ground_state": {"method": "r²SCAN", "program": "our DFT code", "energy_above_hull_meV_per_atom": 50, "magnetic_order": "none"}, "notes_on_the_results": {"notes": ["Within 1.5 eV of the Fermi level the density of states, per eV and atom and averaged over about 0.1 eV, is highest (0.94) at the lower end of that range. Within 1.5 eV of the Fermi level it is lowest (0.21) at +1.25 eV."]}, "run_times": {"this_property": ["Our DFT code, r²SCAN single point with density of states (10 atoms, 256 k-points, 1,575-point k-mesh for the density of states): 22 s on 16 vCPUs (AMD EPYC)."]}}